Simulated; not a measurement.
{"formula": "Y8Sn3SbTe4", "space_group": "R-3m", "property": "Bader charges", "method": {"name": "r²SCAN+rVV10, with Bader's analysis of the density", "program": "our DFT code", "known_error": "In our tests on over 100 crystals, our DFT code's and VASP's mean charges of an element differed by 0.01 e in the median, and by about 0.3 e at most, in perchlorates, where our DFT code's match a calculation with all the electrons."}, "notes": ["A Bader charge is not an oxidation state: in a salt it's usually smaller, and in an alloy it also counts how the atoms share the space.", "Our own script averages the atoms' charges, and gives any maximum of the density on a bond between two like atoms of a non-metal or metalloid to those atoms.", "Electrons between the atoms, as in an electride, count as an atom's unless the density has a maximum there.", "The values leave out spin–orbit coupling."], "structure": {"cell": {"a": 8.756, "c": 21.499}, "sites": [["Y", "6c", 0, 0, 0.2452], ["Y", "18h", 0.1651, 0.8349, 0.0883], ["Sn", "9d", 0.5, 0, 0.5], ["Sb", "3b", 0, 0, 0.5], ["Te", "3a", 0, 0, 0], ["Te", "9e", 0.5, 0, 0]], "relaxed_in": "r²SCAN+rVV10", "starting_structure": "a calculated one from the Alexandria database"}, "values": {"mean_charges_e": {"Y": 1.7, "Sn": -1.99, "Sb": -1.82, "Te": -1.45}, "mean_basin_volumes_Å3": {"Y": 17.2, "Sn": 42.2, "Sb": 42.1, "Te": 42.3}}, "ground_state": {"method": "r²SCAN+rVV10", "program": "our DFT code", "energy_above_hull_meV_per_atom": 0, "magnetic_order": "none"}, "run_times": {"this_property": ["Our DFT code, r²SCAN+rVV10 single point with Bader charges (16 atoms, 8×8×8 k-mesh): 30 s on 16 vCPUs (AMD EPYC)."]}}